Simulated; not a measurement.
{"formula": "Ac2ONBr", "space_group": "I-4m2", "property": "refractive index and optical absorption", "method": {"name": "r²SCAN+rVV10 by independent particles, moved to HSE06's gap, without excitons, local fields, phonons or spin–orbit coupling", "program": "dft", "known_error": "In our tests on 54 crystals with direct gaps over 1.2 eV, it missed the refractive index measured below the gap by 3% on average, while Abbe numbers were about a quarter too high, and absorption near the edge was often only half the measured."}, "notes": ["The onsets share the error of HSE06's gap. In our tests on 150 semiconductors to which it gave 1 to 4 eV, HSE06 missed the measured gap by 0.3 eV on average, and was up to about 1 eV too narrow in ionic ones.", "The remaining notes are on the crystal's structure and ground state.", "The gap in r²SCAN+rVV10 is typically 20 to 30% too narrow, by our tests."], "caution": "Some of these results are doubtful; see the notes after them.", "values": {"refractive_index_at_long_wavelengths": 2.22, "electronic_permittivity": 4.92, "refractive_index_at_589_nm": 2.33, "refractive_index_at_589_nm_by_polarisation": {"across c": 2.36, "along c": 2.27}, "birefringence_at_long_wavelengths": 0.063, "birefringence_at_589_nm": 0.093, "abbe_number": null, "onset_of_direct_absorption_at_1_per_μm_eV": 2.68, "onset_above_band_gap_eV": 0.91, "onset_of_direct_absorption_at_10_per_μm_eV": 3.88, "direct_absorption_at_589_nm_per_μm": 0, "efficiency_of_an_ideal_solar_cell_0.5_μm_thick_by_direct_absorption_percent": 5.5}, "structure": {"cell": {"a": 4.253, "c": 13.556}, "sites": [["Ac", "4e", 0, 0, 0.3381], ["O", "2c", 0, 0.5, 0.25], ["N", "2d", 0, 0.5, 0.75], ["Br", "2a", 0, 0, 0]], "relaxed_in": "r²SCAN+rVV10", "starting_structure": "a calculated one from the Alexandria database"}, "ground_state": {"method": "r²SCAN+rVV10", "program": "dft", "energy_above_hull_meV_per_atom": 15, "magnetic_order": "none"}, "notes_on_the_results": {"notes": ["Every transition is moved up by 0.51 eV, which makes the least direct gap 2.66 eV, as in HSE06. The band gap in HSE06 is 1.77 eV, and without phonons nothing is absorbed between the two.", "The transition across r²SCAN+rVV10's least direct gap, at Γ, is allowed: its Kane energy 2|p|²/m is 2.29 eV, as a mean over polarisations (3.4 across c and 0.00 along c). That is summed over the 2 transitions within about 0.03 eV of the lowest.", "Some polarisation reaches 1 per μm at 2.67 eV, and at 2.94 eV all of them do, a spread of 0.27 eV. By axis, it is first reached at 2.67 eV across c and 2.94 eV along c.", "Up to 10 eV, the mean ε₂, smoothed by 0.1 eV, has 5 peaks, of which the lowest in energy and the most prominent are 3.1 at 4.4 eV, 3.8 at 5.2 eV, 6.6 at 8.1 eV and 5.9 at 9.4 eV.", "The mean index rises by 0.1355 from 656 to 486 nm, for an Abbe number of 9.9, which doesn't count, since the crystal absorbs at or near those wavelengths.", "Sunlight (AM1.5G) offers 20.6 mA/cm² above the band gap of 1.77 eV, of which a film 500 nm thick on a mirror, with no reflection at its front, absorbs 4.2 by direct transitions. With only the radiative loss of a perfect absorber with that gap, a film's efficiency would be 5.5%. With so indirect a gap a real film also absorbs with a phonon's help, as silicon does, and could be far more efficient.", "Spin–orbit coupling, which is left out, narrows the least direct gap by 0.05 eV, and may move the onsets by as much."]}, "run_times": {"this_property": ["HSE06 single point with band energies (5 atoms, 147 k-points, bands at 3 k-points): 26 s on 16 vCPUs (Intel Xeon).", "r²SCAN+rVV10 single point with independent-particle optics, 2 runs (5 atoms, 147 k-points): 13 s (1 k-point for the optics, 34 empty bands) and 60 s (48 empty bands, k·p interpolation between the k-points) on 4 vCPUs (AMD EPYC).", "Together these used 12 vCPU-minutes."]}}